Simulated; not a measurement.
{"formula": "SrFe4Sb12", "space_group": "Im-3", "property": "relaxed structure and formation energy", "method": {"name": "r²SCAN", "program": "dft", "known_error": "On magnetic metals in our tests, it missed measured formation enthalpies by 0.08 eV per atom and volumes by 2% on average. Its competing phases and elements may have used one too. Put on one zero, their energies agreed within 0.13 meV per atom in nine of ten, but about one magnetic run in fifty ended in another state."}, "notes": ["A learned potential took the relaxation's first steps, and DFT finished it. No distortion of lower symmetry was looked for, except any that an order of spins or orbitals brings, so the crystal may be unstable against one.", "The values with spin–orbit coupling rest on a further run, with no atom moved and the spins started along c. All the others leave it out.", "The hull is built from a list of measured and predicted phases of these elements, in the same method. Most of those were relaxed by a learned potential and then loosely by DFT, which in a few left the potential's cell as it was.", "In our tests the cohesive energies of 22 transition metals missed by 0.4 eV per atom on average, and a compound carries its elements' errors in proportion.", "The states at the Fermi level are averaged over about 0.1 eV.", "Our list of phases has no other structure of this formula, so none was compared.", "r²SCAN puts the magnetic metals Cr, Fe and Co too low in energy beside many of their compounds, so one that has been made can seem unstable, most of all where that element is among its competing phases. In our tests, the formation energies of CoSb, Co₂P, Zr₂Co, HfCo₂, FeGe, FeSi and Cr₃Si lay about 0.1 to 0.2 eV per atom above measured ones, but those of Pt's alloys with Cr or Fe (CrPt₃, FePt, FePt₃ and Fe₃Pt) lay about as far below.", "r²SCAN can give a metal moments that are too large, or that the real one lacks, and can choose the wrong order."], "values": {"formation_energy_eV_per_atom": -0.102, "energy_above_hull_meV_per_atom": 41, "cohesive_energy_eV_per_atom": 3.1, "band_gap_eV": 0.0, "states_at_fermi_level_per_eV_per_atom": 0.28, "unenhanced_sommerfeld_coefficient_mJ_per_K2_per_mol_of_atoms": 0.65, "density_g_per_cm3": 7.5, "volume_Å3_per_atom": 23.08, "magnetic_order": "antiferromagnetic", "kind_of_order_is_decided_in_this_method": true, "net_moment_μB_per_formula_unit": 0.0, "formation_energy_with_spin_orbit_eV_per_atom": -0.099, "band_gap_with_spin_orbit_eV": 0.0, "states_at_fermi_level_with_spin_orbit_per_eV_per_atom": 0.28, "dimensions_of_bonding": 3, "is_polar": false, "nearest_neighbours_Å": {"Fe–Sb": 2.58, "Sr–Sb": 3.45}, "neighbours": {"Sr": "12 Sb at 3.45 Å [distorted icosahedron]", "Fe": "6 Sb at 2.58 Å [octahedron, angles 84 to 96°]", "Sb": "2 Fe at 2.58 Å (127° apart), 2 Sb at 2.96 and 2.99 Å and 1 Sr at 3.45 Å"}, "shortest_distances_of_other_pairs_Å": {"Sr–Fe": 3.99}, "lowest_mixture_of_other_formulas": [{"formula": "Sb", "share_of_atoms": 0.529}, {"formula": "SrSb3", "space_group": "C2/m", "share_of_atoms": 0.235, "formation_energy_eV_per_atom": -0.607, "structure_is_by_analogy": true}, {"formula": "Fe", "share_of_atoms": 0.235}], "energy_above_that_mixture_meV_per_atom": 41}, "measured": ["Measurements find no magnetic order (nearly ferromagnetic; quoted by Kimura et al., Physical Review B, 2006).", "The measured Weiss temperature is 53 K, from the susceptibility above 200 K, on a powder (Matsuoka et al., arXiv:cond-mat/0412094, 2004).", "The measured bulk modulus is 91 ± 6 GPa, at room temperature, by x-ray diffraction under pressure, on a powder (de Abrantes et al., arXiv:2203.14821, 2022).", "Measured: Sommerfeld coefficient 5.12 mJ/(K²·mol of atoms) (filled skutterudite, C/T extrapolated to 0 K).", "Measured: band gap 0 eV (filled skutterudite, a metal, no gap)."], "structure": {"cell": {"a": 9.224}, "sites": [["Sr", "2a", 0, 0, 0], ["Fe", "8c", 0.25, 0.25, 0.25], ["Sb", "24g", 0, 0.1606, 0.3381]], "relaxed_in": "r²SCAN", "before_relaxation": {"source": "a calculated one from the Materials Project", "space_group": "Im-3", "cell": {"a": 9.178}, "sites": [["Sr", "2a", 0, 0, 0], ["Fe", "8c", 0.25, 0.25, 0.25], ["Sb", "24g", 0, 0.1614, 0.3366]]}}, "notes_on_the_results": {"notes": ["The formation energy is relative to fcc Sr (ferromagnetic in r²SCAN, unlike the real metal; the moments lower it by about 8 meV per atom), ferromagnetic bcc Fe and rhombohedral Sb.", "The relaxed crystal is itself among the listed phases, one from the Materials Project, and the Materials Project or the COD lists a sample in its space group."]}, "run_times": {"relaxation_and_ground_state": ["r²SCAN single point, 6 runs (17 atoms): from 10 s (5×5×5 k-mesh, light settings) to 30 s (108 k-points, spin-polarised, light settings) on 4 vCPUs (AMD EPYC), summing to 1.8 min.", "r²SCAN single point, 12 runs (spin-polarised): from 10 s (17 atoms, 5×5×5 k-mesh, light settings) to 59 s (34 atoms, 128 k-points) on 16 vCPUs, summing to 4.8 min.", "r²SCAN relaxation, 4 runs (spin-polarised): from 14 s (17 atoms, 5×5×5 k-mesh, 4 steps) to 33 s (34 atoms, 54 k-points, 5 steps) on 16 vCPUs (AMD EPYC), summing to 89 s.", "r²SCAN single point with band energies (34 atoms, 128 k-points, bands at 32 k-points, spin-polarised): 2.5 min on 16 vCPUs (Intel Xeon).", "r²SCAN single point with density of states (34 atoms, 32 k-points, 256-point k-mesh for the density of states, spin-polarised): 38 s on 16 vCPUs (AMD EPYC).", "r²SCAN+SOC single point with density of states (34 atoms, 32 k-points, 256-point k-mesh for the density of states): 55 min on 16 vCPUs (AMD EPYC).", "Together these used 17 vCPU-hours."]}}